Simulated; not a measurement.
{"formula": "Yb5Pd2", "space_group": "C2/c", "property": "plasma frequency and Fermi velocity", "method": {"name": "r²SCAN", "program": "The DFT code and BoltzTraP2 26.3.1", "known_error": "In our tests on 28 metals, its plasma frequencies missed the measured ones by 13% in the median and were mostly too high, most of all in the magnets Fe and FeSn, at 1.7 and 2.6 times the measured."}, "notes": ["BoltzTraP2 interpolated the bands from 1146 irreducible k-points. The sums over the Fermi surface are at 300 K, without spin–orbit coupling. The plasma frequency is Drude's, unscreened. All electrons are taken to have one mean free path λ, which isn't calculated. Correlations that make electrons heavier are left out.", "The remaining notes are on the crystal's structure and ground state.", "r²SCAN binds trivalent Yb too weakly, by about 0.6 eV for each Yb atom beyond its usual error, and divalent YbCl₂ by 0.4, in our tests against measurement. It also puts Yb's filled 4f levels too high, which narrows the gap of a compound of divalent Yb or closes it."], "caution": "The crystal's structure or ground state is in some doubt; see the notes after the results.", "values": {"plasma_frequency_eV": 1.77, "rms_fermi_velocity_1e5_m_per_s": 2.06, "resistivity_times_mean_free_path_1e-16_ohm_m2": 35.3, "lowest_plasma_frequency_eV": 1.56, "highest_plasma_frequency_eV": 2.09, "resistivity_times_mean_free_path_along_best_axis_1e-16_ohm_m2": 26.1, "resistivity_times_mean_free_path_along_worst_axis_1e-16_ohm_m2": 43.2}, "structure": {"cell": {"a": 15.99, "b": 6.431, "c": 7.491, "beta": 97.37}, "sites": [["Yb", "4e", 0, 0.0866, 0.25], ["Yb", "8f", 0.0916, 0.386, 0.9208], ["Yb", "8f", 0.2185, 0.0827, 0.316], ["Pd", "8f", 0.1095, 0.2037, 0.5796]], "relaxed_in": "r²SCAN", "starting_structure": "a calculated one from the Materials Project"}, "ground_state": {"method": "r²SCAN", "program": "dft", "energy_above_hull_meV_per_atom": 0, "magnetic_order": "none"}, "notes_on_the_results": {"notes": ["The plasma frequency is 2.09 eV at 11° from the normal to the ab plane, 1.60 along b and 1.56 at 11° from a, with a root mean square of 1.77. On their own k-mesh, these sums have 0.76 states per eV and atom at the Fermi level.", "The resistivity times λ is 26.1 × 10⁻¹⁶ Ω m² at 8° from the normal to the ab plane, 42.7 along b and 43.2 at 8° from a, with a harmonic mean of 35.3.", "The remaining notes are on the crystal's structure and ground state.", "Spin–orbit coupling takes the ground state's density of states at the Fermi level from 0.84 to 5.55 per eV per atom. So large a change may come from a sharp peak, and is then unreliable."]}, "run_times": {"this_property": ["r²SCAN single point with band energies, 10 runs (14 atoms, 120 k-points): from 21 s (bands at 57 k-points) to 1.7 min (bands at 320 k-points) on 16 vCPUs (AMD EPYC), summing to 8.4 min.", "BoltzTraP2, band interpolation and Boltzmann transport, 4 runs (14 atoms): from 8 s (75 bands, 57 irreducible k-points) to 28 s (76 bands, 1,146 irreducible k-points) on 4 vCPUs (AMD EPYC), summing to 63 s.", "Together these used 2.3 vCPU-hours."]}}